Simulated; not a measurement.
{"formula": "BaAgSn2S6", "space_group": "C2/c", "property": "Bader charges", "method": {"name": "r²SCAN+rVV10, with Bader's analysis of the density", "program": "our DFT code", "known_error": "In our tests on over 100 crystals, our DFT code's and VASP's mean charges of an element differed by 0.01 e in the median, and by about 0.3 e at most, in perchlorates, where our DFT code's match a calculation with all the electrons."}, "notes": ["Sites are numbered by element in the order of the structure's list, and are given only where an element's atoms differ by 0.05 e or more.", "A Bader charge is not an oxidation state: in a salt it's usually smaller, and in an alloy it also counts how the atoms share the space.", "Our own script averages the atoms' charges, and gives any maximum of the density on a bond between two like atoms of a non-metal or metalloid to those atoms.", "Electrons between the atoms, as in an electride, count as an atom's unless the density has a maximum there.", "The values leave out spin–orbit coupling."], "values": {"mean_charges_e": {"Ag": 0.56, "Ba": 1.56, "Sn": 1.63, "S": -0.9}, "charges_of_unlike_sites_e": {"S1": -0.78, "S2": -0.99, "S3": -0.93}, "mean_basin_volumes_Å3": {"Ag": 18.1, "Ba": 28.1, "Sn": 16.8, "S": 29.7}}, "structure": {"cell": {"a": 14.149, "b": 11.69, "c": 6.777, "beta": 112.94}, "sites": [["Ag", "4e", 0, 0.1034, 0.25], ["Ba", "4e", 0, 0.6917, 0.25], ["Sn", "8f", 0.2329, 0.3944, 0.3892], ["S", "8f", 0.1016, 0.0803, 0.6296], ["S", "8f", 0.1285, 0.484, 0.5551], ["S", "8f", 0.161, 0.2137, 0.2271]], "relaxed_in": "r²SCAN+rVV10", "starting_structure": "a calculated one from the Alexandria database"}, "ground_state": {"method": "r²SCAN+rVV10", "program": "our DFT code", "energy_above_hull_meV_per_atom": 105, "magnetic_order": "none"}, "run_times": {"this_property": ["Our DFT code, r²SCAN+rVV10 single point with Bader charges (20 atoms, 180 k-points): 34 s on 16 vCPUs (AMD EPYC)."]}}